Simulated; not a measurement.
{"formula": "SrWN3", "space_group": "P1", "property": "refractive index and optical absorption", "method": {"name": "r²SCAN by independent particles, moved to HSE06's gap, without excitons, local fields, phonons or spin–orbit coupling", "program": "our DFT code", "known_error": "In our tests on 54 crystals with direct gaps over 1.2 eV, it missed the refractive index measured below the gap by 3% on average, while Abbe numbers were about a quarter too high, and absorption near the edge was often only half the measured."}, "notes": ["If p, d or f levels of W form a band edge, spin–orbit coupling mixes them, which can brighten a weak or forbidden transition, though not one that parity forbids, and can shrink the spread between polarisations.", "The onsets share the error of HSE06's gap. In our tests on 150 semiconductors to which it gave 1 to 4 eV, HSE06 missed the measured gap by 0.3 eV on average, and was up to about 1 eV too narrow in ionic ones.", "The remaining notes are on the crystal's structure and ground state.", "The gap in r²SCAN is typically 20 to 30% too narrow, by our tests."], "structure": {"cell": {"a": 3.666, "b": 6.343, "c": 6.63, "alpha": 110.07, "beta": 96.37, "gamma": 91.06}, "sites": [["Sr", "1a", 0, 0, 0], ["Sr", "1a", 0.063, 0.531, 0.4702], ["W", "1a", 0.4754, 0.5088, 0.9824], ["W", "1a", 0.5509, 0.0313, 0.477], ["N", "1a", 0.068, 0.101, 0.4238], ["N", "1a", 0.5142, 0.3341, 0.1436], ["N", "1a", 0.5217, 0.8064, 0.1672], ["N", "1a", 0.5648, 0.8615, 0.6422], ["N", "1a", 0.6461, 0.3712, 0.6832], ["N", "1a", 0.9494, 0.4867, 0.8472]], "relaxed_in": "r²SCAN", "starting_structure": "a calculated one from the Materials Project"}, "values": {"refractive_index_at_long_wavelengths": 2.65, "electronic_permittivity": 7.01, "refractive_index_at_589_nm": 3.02, "refractive_index_at_589_nm_by_polarisation": {"at 33° from c": 2.63, "at 43° from a": 3.11, "at 49° from a": 3.28}, "birefringence_at_long_wavelengths": 0.276, "birefringence_at_589_nm": 0.645, "abbe_number": null, "onset_of_direct_absorption_at_1_per_μm_eV": 2.22, "onset_above_band_gap_eV": 0.23, "onset_of_direct_absorption_at_10_per_μm_eV": 2.37, "direct_absorption_at_589_nm_per_μm": 0, "efficiency_of_an_ideal_solar_cell_0.5_μm_thick_by_direct_absorption_percent": 15.6}, "ground_state": {"method": "r²SCAN", "program": "our DFT code", "energy_above_hull_meV_per_atom": 51, "magnetic_order": "none"}, "notes_on_the_results": {"notes": ["Every transition is moved up by 0.67 eV, which makes the least direct gap 2.22 eV, as in HSE06. The band gap in HSE06 is 1.99 eV, and without phonons nothing is absorbed between the two.", "The transition across r²SCAN's least direct gap, at Γ, is weak: its Kane energy 2|p|²/m is 0.32 eV, as a mean over polarisations. The first transition at that point whose mean Kane energy is 1 eV or more lies 1.13 eV higher.", "Some polarisation reaches 1 per μm at 2.22 eV, and at 2.95 eV all of them do, a spread of 0.72 eV. The first polarisation lies at 48° from c and the last at 35° from b, 85° apart.", "Up to 9 eV, the mean ε₂, smoothed, has peaks of 3.2 at 2.5 eV, 5.5 at 3.3 eV, 6.5 at 4.0 eV and 7.2 at 7.0 eV.", "The mean index doesn't rise from 656 nm to 486, where it is 2.89 and 2.83, so it has no Abbe number.", "Sunlight (AM1.5G) offers 14.8 mA/cm² above the band gap of 1.99 eV, of which a film 500 nm thick on a mirror, with no reflection at its front, absorbs 10.1 by direct transitions. With only the radiative loss of a perfect absorber with that gap, a film's efficiency would be 15.6%.", "Spin–orbit coupling, which is left out, narrows the band gap by 0.06 eV, but hardly changes the least direct one.", "The remaining notes are on the crystal's structure and ground state.", "An estimate puts this formula's other structure higher. It rests on a stored DFT result in VASP's r²SCAN+rVV10, shifted by a fit to the scale of our DFT code's r²SCAN. Only the shift depends on a structure that a learned potential relaxed."]}, "run_times": {"this_property": ["Our DFT code, HSE06 single point with band energies (10 atoms, 128 k-points, bands at 5 k-points): 68 s on 16 vCPUs (Intel Xeon).", "Our DFT code, r²SCAN single point with independent-particle optics, 2 runs (10 atoms, 128 k-points): 38 s (1 k-point for the optics, 35 empty bands) and 5.0 min (52 empty bands) on 4 vCPUs (AMD EPYC).", "Together these used 41 vCPU-minutes."]}}